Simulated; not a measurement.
{"formula": "BiScO3", "space_group": "Pcca", "property": "elastic stiffness", "method": {"name": "r²SCAN, from the stresses under small strains with the atoms relaxed, at 0 K", "program": "dft", "known_error": "In our tests of r²SCAN on semiconductors and insulators without moments, the bulk modulus was typically 6% from the measured one (167 crystals), and the shear modulus 4%, mostly too high (57)."}, "notes": ["The values leave out spin–orbit coupling.", "The remaining notes are on the crystal's structure and ground state.", "With spin–orbit coupling a gap in r²SCAN is usually too narrow, so it needn't be nearer the real one than the gap without."], "caution": "Some of these results are doubtful; see the notes after them.", "values": {"bulk_modulus_GPa": null, "shear_modulus_GPa": null, "young_modulus_GPa": null, "poisson_ratio": null, "elastically_stable": null, "elastic_constants_GPa": null, "density_g_per_cm3": 6.63}, "structure": {"cell": {"a": 5.447, "b": 5.465, "c": 10.159}, "sites": [["Bi", "4d", 0.25, 0, 0.1102], ["Sc", "4e", 0.25, 0.5, 0.373], ["O", "4c", 0, 0.3669, 0.25], ["O", "8f", 0.0642, 0.2289, 0.9652]], "relaxed_in": "r²SCAN", "starting_structure": "a calculated one from the Open Quantum Materials Database"}, "ground_state": {"method": "r²SCAN", "program": "dft", "energy_above_hull_meV_per_atom": 89, "magnetic_order": "none"}, "notes_on_the_results": {"notes": ["A strain of about 1% moves atoms by up to 0.48 Å, and that cell ends about 12 meV per atom below the relaxed crystal. So the crystal is unstable, or only a small barrier keeps it from a lower structure, and there are no reliable elastic constants. Atoms of the site O1, counting that element's sites in the structure's order, move furthest, one of them roughly along a, under the strain ε₁ = +1%, ε₄ = +1.5% (x along a and y in the plane of a and b).", "A linear fit to the stresses all the same gives, in GPa, C₁₁ = 148, C₁₂ = 35.9, C₁₃ = 27.3, C₂₂ = 151, C₂₃ = 45.0, C₃₃ = 85.2, C₄₄ = −33.1, C₅₅ = −6.2, C₆₆ = 13.9 (atoms relaxed under strains of about 1%, x along a and y in the plane of a and b). By those the crystal would be mechanically unstable, but such a fit can't show that it is. These numbers may be far off, and don't count as results.", "That fit includes the lower structure's stress, so its numbers aren't this crystal's.", "The remaining notes are on the crystal's structure and ground state.", "Another structure of this formula, one from the Materials Project in space group C2/c, lies 64 meV per atom below the crystal.", "Without spin–orbit coupling, a wide gap in r²SCAN of an oxide of Bi is typically within about 10% of the measured edge of absorption."]}, "run_times": {"this_property": ["r²SCAN relaxation in a fixed cell for the elastic constants, 6 runs (20 atoms, 64 k-points): from 30 s (5 steps) to 52 s (10 steps) on 16 vCPUs (Intel Xeon), summing to 4.0 min."]}}